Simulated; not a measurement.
{"formula": "Lu2CdS4", "space_group": "Fd-3m", "property": "orbital make-up of the electronic states", "method": {"name": "r²SCAN, with Löwdin's projections of the states", "program": "our DFT code", "known_error": "In our tests on 61 crystals, our DFT code and VASP agreed within 0.05 eV on a centre and 1 point on a share nine times in ten, but another choice of orbitals often changes a share by 10 to 60% of itself, and typically moves a centre by 0.1 eV, or by 0.3 for an early metal's d and 0.7 for a metal's p."}, "notes": ["Our DFT code projects the states on free atoms' orbitals, made orthogonal by Löwdin's method, and our own script averages over energy, so counts and shares are approximate.", "A shell's centre is the mean energy of the middle 80% of its filled states, over all its element's atoms, and its marks are the means around their 10% and 90% points. Its count includes its share of the bonds, so a formally empty shell has one too.", "In our tests against measurement (in arXiv:1505.05245 and arXiv:2007.11150), r²SCAN put the d states of Zn and Cd 1.6 to 3.2 eV too high.", "The shares of the highest filled and the lowest empty state are means over any states that are degenerate with them. Those within 0.3 eV can differ, since a flatter band nearby can outweigh that state.", "The d shell of Lu is wide enough to take in part of the neighbours' states, so its weight in the filled states can be too high.", "r²SCAN puts Lu's filled 4f levels too high, so their centre is too shallow, and their share of the highest filled states can be too high.", "These states are calculated without spin–orbit coupling, which would split Lu 4f.", "The remaining notes are on the crystal's structure and ground state.", "The gap in r²SCAN is typically 20 to 30% too narrow, by our tests."], "caution": "Some of these results are doubtful; see the notes after them.", "values": {"filled_shells": {"Lu 5d": {"electrons_per_atom": 1.8, "centre_eV": null, "lower_mark_eV": null, "upper_mark_eV": -1.3}, "Lu 4f": {"electrons_per_atom": 14.0, "centre_eV": -3.68, "lower_mark_eV": -3.7, "upper_mark_eV": -3.6}, "Cd 4d": {"electrons_per_atom": 10.0, "centre_eV": -7.68, "lower_mark_eV": -7.8, "upper_mark_eV": -7.5}, "S 3p": {"electrons_per_atom": 4.9, "centre_eV": -1.93, "lower_mark_eV": -3.7, "upper_mark_eV": -0.7}}, "shares_within_0.3_eV_of_the_valence_band_top_percent": {"S 3p": 92, "Lu 5d": 3, "Lu 4f": 2, "Cd 4d": 1, "the rest": 2}, "shares_within_0.3_eV_of_the_conduction_band_bottom_percent": {"Lu 5d": 48, "S 3p": 5, "the rest": 47}, "shares_of_the_highest_filled_state_percent": {"S 3p": 95, "Lu 4f": 3, "Cd 4d": 2, "the rest": 1}, "shares_of_the_lowest_empty_state_percent": {"Lu 5d": 48, "the rest": 52}}, "structure": {"origin_choice": 2, "cell": {"a": 11.061}, "sites": [["Lu", "16c", 0, 0, 0], ["Cd", "8b", 0.375, 0.375, 0.375], ["S", "32e", 0.2418, 0.2418, 0.2418]], "relaxed_in": "r²SCAN", "starting_structure": "a measured one from the Crystallography Open Database"}, "ground_state": {"method": "r²SCAN", "program": "our DFT code", "energy_above_hull_meV_per_atom": 0, "magnetic_order": "none"}, "notes_on_the_results": {"notes": ["Part of Lu 5d lies far down, among the s bands, which pull its lower mark down to −11.8 eV, and can pull its centre too, which comes out at −3.75 eV, so neither is given as a value.", "Energies are from the valence-band top, and states are counted down to −12 eV, or −17 for Lu 5d, Cd 4d and S 3p. A shell may have gaps between its marks, so its centre is a mean and needn't be a level. Weight in a distant band can pull a mark far out, and the centre too.", "The rest of the states lies in shells that aren't named, such as most elements' outer s, or in no orbital, as between the atoms. At the conduction-band bottom it is so large that the named shells are a poor description. Most metals' empty p shells aren't projected on, so their neighbours' counts and shares take in part of that weight.", "The remaining notes are on the crystal's structure and ground state.", "Learned potentials relaxed some other structures of this formula and put them higher, and DFT didn't calculate them, so one may still be lower."]}, "run_times": {"this_property": ["Our DFT code, r²SCAN single point with density of states (14 atoms, 4×4×4 k-mesh, 9×9×9 k-mesh for the density of states): 14 s on 16 vCPUs (AMD EPYC)."]}}